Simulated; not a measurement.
{"material": "amorphous Si₆₅Al₃₅ oxynitride with 22% N", "nominal_atomic_percent": {"Al": 13.24, "N": 13.68, "O": 48.5, "Si": 24.58}, "how_its_cells_were_made": "The learned potential PET-MAD-S 1.6 cooled 6 melts of about 100 atoms (starting temperature 3800 to 4100 K) at 85 to 90 K/ps, with its pressure corrected to DFT's, to 45% of their starting temperature, and then to 300 K in a few ps. VASP, in r²SCAN+rVV10 without spin, then relaxed each glass's atoms and volume at 0 K. Springs kept the hot anions from pairing. So fast a quench leaves more disorder than a real glass has, and the composition may really crystallise or unmix.", "cells": 6, "density": {"method": "The volume that VASP's r²SCAN+rVV10 gave after the learned potential's quench.", "known_error": "It was 4% from the measured density (root mean square) in 45 oxide glasses and dense films.", "g_per_cm3": 2.73}, "thermal_conductivity": {"method": "Calculated by the harmonic theory of Allen and Feldman, in r²SCAN+rVV10 without spin, by our plane-wave PAW DFT code. That relaxed each cell's atoms again at its volume, to 0.003 eV/Å, and found its force constants by perturbation theory, at 500 eV and Γ. They were interpolated to 4×4×4 wavevectors, with the long-ranged forces of the Born charges. A mode's diffusivity sums its couplings to the others by the heat flux, and we gave that sum's delta function a Gaussian's standard deviation of 1.5 to 1.7 meV, which is four spacings of the lower half of the modes. The modes have Bose–Einstein statistics, and the structure is frozen at every temperature. Anharmonicity, the long free paths of sound waves, any electrons' heat and a film's interfaces are left out.", "known_error": "It usually reads low, and it failed its check on films. For about 55 bulk oxide glasses at room temperature, it gave a median 0.8 of the measured value, and 0.65 to 1.1 for eight in ten. About a quarter of those were measured as diffusivities, which we multiplied by our own heat capacities. For 19 oxide and nitride films the median was 0.8 too, but that range was 0.5 to 1.6, and it predicted the changes between one laboratory's films no better than assuming none. In–Zn and In–Ga–Zn oxides read 0.45 to 0.75, and no oxide of Hf or Zr could be checked. Other temperatures are nearly unchecked, and the cold values can be much lower still, as Si₃N₄'s was at 100 K.", "numerical_tests": "In tests on three to fourteen oxide cells each, other k-points, a higher cutoff or HSE06 moved the value at 300 K by under 2%. Twice the atoms moved Al₂O₃'s by 2%, and SiO₂'s by −1 ± 8%. VASP's force constants, with our own sum, agreed within 3% in two cells.", "at_300_k_w_per_m_k": 1.11, "its_standard_error_over_the_cells": 0.05, "by_cell_at_300_k_w_per_m_k": {"1": 1.19, "2": 1.15, "3": 1.1, "4": 1.03, "5": 0.953, "6": 1.26}, "thermal_diffusivity_at_300_k_mm2_per_s": 0.55, "by_temperature_w_per_m_k": {"100 K": 0.473, "150 K": 0.712, "200 K": 0.888, "250 K": 1.02, "300 K": 1.11, "400 K": 1.24, "500 K": 1.32, "600 K": 1.38}}, "minimum_thermal_conductivity": {"method": "Cahill and Pohl's formula, for comparison, with the speeds of sound from Voigt's averages of VASP's r²SCAN+rVV10 elastic constants. For those a learned potential proposed how the ions follow a strain.", "known_error": "For about 75 oxides and nitrides, the value at 300 K was a median 1.0 times the measured one, and 0.7 to 1.6 for eight in ten. Such cells' Young's moduli average about a fifth under the measured ones, so the speeds are probably a tenth low.", "longitudinal_and_transverse_speeds_km_per_s": [7.53, 4.4], "at_300_k_w_per_m_k": 1.3, "at_high_temperature_w_per_m_k": 1.7}, "thermodynamics": {"method": "Our harmonic sums over the same r²SCAN+rVV10 modes of our DFT code, at constant volume.", "known_error": "They weren't checked against measurements. They leave out anharmonicity, expansion, the glass transition and the configurational entropy.", "heat_capacity_j_per_g_k": {"100 K": 0.227, "150 K": 0.387, "200 K": 0.526, "250 K": 0.644, "300 K": 0.741, "400 K": 0.886, "500 K": 0.982, "600 K": 1.05}, "vibrational_entropy_at_300_k_j_per_k_and_mole_of_atoms": 12.8, "zero_point_energy_mev_per_atom": 102.0}, "vibrations": {"method": "Our sums over the same harmonic r²SCAN+rVV10 modes and Allen–Feldman diffusivities of our DFT code, with the cells pooled. A participation ratio is 1 where all atoms share a mode's energy equally.", "known_error": "They weren't checked against measurements. In four cells of various glasses, VASP's wavenumbers agreed within about 5 cm⁻¹ (root mean square). So small a cell describes the lowest band poorly, and overstates a localised mode's participation ratio.", "columns": ["per cent of the modes", "their mean diffusivity in mm²/s", "per cent of the conductivity at 300 K", "their mean participation ratio at Γ", "per cent of the infrared intensity at Γ, by the Born charges of every cell"], "by_wavenumber_per_cm": {"0 to 100": [3.0, 1.225, 11.2, 0.35, 0.2], "100 to 200": [10.7, 0.77, 24.0, 0.48, 0.9], "200 to 300": [13.2, 0.642, 23.0, 0.47, 2.2], "300 to 400": [13.6, 0.528, 17.5, 0.48, 5.5], "400 to 500": [11.2, 0.434, 10.3, 0.47, 8.8], "500 to 600": [8.2, 0.368, 5.4, 0.4, 6.2], "600 to 700": [7.8, 0.32, 3.6, 0.34, 8.1], "700 to 800": [8.2, 0.247, 2.3, 0.3, 12.0], "800 to 900": [6.1, 0.181, 1.0, 0.19, 12.8], "900 to 1000": [5.4, 0.161, 0.6, 0.13, 16.1], "1000 to 1100": [6.7, 0.224, 0.8, 0.16, 16.3], "1100 to 1200": [4.7, 0.251, 0.4, 0.12, 9.6], "1200 to 1300": [1.0, 0.181, 0.1, 0.05, 1.1], "1300 to 1400": [0.1, 0.018, 0.0, 0.02, 0.1]}}, "dielectric_response": {"method": "Perturbation theory in r²SCAN+rVV10 by our DFT code, on a shifted 2×2×2 mesh, with the ions' part from the harmonic modes at Γ. One soft mode can dominate that part in a cell, so these are medians over every cell.", "known_error": "These weren't themselves checked against measurements. In 356 oxide cells both constants were a median 2% above those of a method in VASP, whose static constant erred by about 25% against measured oxides. That one was 1.6 to 1.8 times too high for five of nine films with much La or Zr, and only 0.4 to 0.6 of the four highest measured constants, those of Nb₂O₅, SrTa₂O₆, LaLuO₃ and a bismuth borate.", "electronic_dielectric_constant": 2.8, "static_dielectric_constant": 6.36, "mean_born_charges_e": {"Al": 2.77, "N": -2.09, "O": -1.78, "Si": 3.2}}, "run_times": ["r²SCAN+rVV10 relaxation, perturbation theory with a field and Allen–Feldman sums in our DFT code, 6 runs (98 to 103 atoms): 322 to 396 s each on 16 vCPUs (AMD EPYC)."]}